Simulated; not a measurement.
{"formula": "La3PdPt2", "space_group": "R-3c", "property": "optical response and colour of a metal", "method": {"name": "r²SCAN", "program": "dft", "known_error": "In our tests on 21 metals, its reflectance near 633 nm missed the measured one by 4 percentage points in the median, but by 19 to 28 in copper, TiN and AuAl₂, and in an earlier test by 38 in VN."}, "notes": ["The spectrum is that of independent particles, without local fields or spin–orbit coupling. The free electrons' damping isn't calculated, but taken as 0.1 eV. The transitions between bands are smeared by 0.1 eV, and their lifetimes, which would smooth peaks and dips, are left out.", "A reflectance is a flat surface's at normal incidence, and the colour is that of its mirror reflection in daylight. They and ε are means over polarisations. The film is free-standing and has that mean ε, and the sunlight is AM1.5G. The sphere is far smaller than the wavelength, and a value for a range is a mean over photon energy. The dip is the lowest clear local minimum from 390 to 750 nm, and its place is only rough.", "r²SCAN misplaces the f levels of La, so the transitions from or to them are unreliable.", "The lowest plasmon is taken as the first energy at which ε₁ rises through zero with an ε₂ under 2, or under 5 if that zero is sharp. The strongest peak of energy loss can lie far higher. Over 8 eV ε₁ often grazes zero, so the plasmon can be many eV wide, and another zero could have counted. Its energy hasn't been tested against measurement."], "values": {"unscreened_plasma_energy_of_free_electrons_eV": 3.91, "least_unscreened_plasma_energy_over_polarisations_eV": 3.34, "polarisation_of_plasmon_and_onset": "along c", "lowest_plasmon_eV": 10.0, "interband_onset_eV": null, "reflectance_percent": {"450 nm": 34, "550 nm": 42, "633 nm": 50, "650 nm": 52}, "permittivity_at_633_nm": {"ε1": -3.2, "ε2": 11}, "dip_in_reflectance": {"wavelength_nm": 500, "reflectance_percent": 32}, "interband_ε2": {"0.5 eV": 29, "0.75 eV": 34, "1 eV": 29, "1.25 eV": 25, "1.5 eV": 19, "2 eV": 10, "3 eV": 8.0, "5 eV": 9.7}, "plasmonic_quality_−ε1/ε2_at_633_nm": 0.3, "colour_CIELAB": {"L*": 71, "a*": 6, "b*": 10, "C*": 11}, "sunlight_absorbed_by_an_opaque_piece_percent": 45, "daylight_through_a_10_nm_film_percent": 44, "width_of_hyperbolic_range_eV": 0.0, "absorption_of_a_small_sphere_in_water_um2_per_um3": {"400 to 700 nm": 22, "700 to 1350 nm": 6.9}, "mean_interband_ε2_from_800_to_2500_nm": 27}, "structure": {"cell": {"a": 8.006, "c": 17.346}, "sites": [["La", "18e", 0.3275, 0, 0.25], ["Pd", "6b", 0, 0, 0], ["Pt", "12c", 0, 0, 0.1644]], "relaxed_in": "r²SCAN", "starting_structure": "a calculated one from the Alexandria database"}, "ground_state": {"method": "r²SCAN", "program": "dft", "energy_above_hull_meV_per_atom": 58, "magnetic_order": "none"}, "notes_on_the_results": {"notes": ["The free electrons' plasma energy is 3.91 eV (3.3 across c and 4.8 along c). The plasmon is given for light polarised along c, where the crystal conducts best. That polarisation's ε₁ first rises through zero at 3.92 eV, but with an ε₂ of 8.0 that is too damped to count as a plasmon. The lowest zero that is sharp, or has little loss, is the plasmon at 10.00 eV.", "Up to 8 eV, the mean ε₂ of the transitions between bands has local peaks of 12 at 4.2 eV and 4.7 at 7.5 eV. For light polarised along c, the ε₂ of the transitions between bands is already over 1 at 0.3 eV, the lowest energy that is looked at, so no onset is given. A clear window, in which it stays under 1 just above the plasmon, is looked for only where the plasmon lies under 5 eV.", "At 633 nm, depending on the polarisation, it reflects 47% across c and 56% along c, a contrast of 10 points by the unrounded values.", "Between 0.5 and 5 eV, a small sphere of it in water absorbs with its most prominent peak at 2.36 eV, where its cross-section for each volume is 28 μm² per μm³ and ε is 0.34 + 5.9i for the polarisation that absorbs most. By 5 eV that cross-section has risen further, to 58. The sphere's plasmon needs ε₁ near −3.5 and a small ε₂.", "From 2.33 eV to 3.91 eV, ε₁ is negative for one polarisation and positive for another, and that is the widest of several such stretches. But to count as hyperbolic it has to be larger in size than ε₂ in both, and no such range is 0.05 eV wide. Within that stretch it comes nearest at 3.64 eV, where ε is 7.4 + 9.5i across c and −2.4 + 8.6i along c."]}, "run_times": {"this_property": ["r²SCAN single point with independent-particle optics (12 atoms, 6×6×6 k-mesh, 280 bands, k·p interpolation between the k-points): 3.9 min on 4 vCPUs (AMD EPYC)."]}}